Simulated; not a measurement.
{"formula": "RaZnAm2S5", "space_group": "I4/mcm", "property": "a calculation that gave no result", "of": {"calculation": "a calculation of masses in HSE06", "settings": {"carriers": "both"}}, "method": {"name": "a calculation of masses in HSE06, for the crystal as relaxed in r²SCAN", "program": "dft"}, "notes": ["The remaining notes are on the crystal's structure and ground state.", "Nearly all the compounds of Am and Ra from which the hull is built are copies of like elements' compounds, so a missing competing phase is likelier than usual.", "A partly filled 5f shell has several states in r²SCAN, and a calculation can end in one that is up to 0.1 eV per atom above the lowest, with another gap and another ranking of the magnetic orders. In our tests against measurement, r²SCAN bound trivalent americium too weakly, by about 0.8 eV for each Am atom, and tetravalent by 0.4. So it can make americium divalent where it really isn't.", "The ground state's moments on americium are the spins alone, without the orbital moments that spin–orbit coupling brings. In trivalent americium, the usual kind, the orbital moment cancels the spin, so americium may really have no moment.", "r²SCAN puts the filled 5f levels of americium too high and the empty ones too low, which can close a gap, and then makes its magnetic order unreliable.", "r²SCAN can give a metal moments that are too large, or that the real one lacks, and can choose the wrong order."], "structure": {"cell": {"a": 7.832, "c": 13.775}, "sites": [["Ra", "4a", 0, 0, 0.25], ["Zn", "4b", 0, 0.5, 0.25], ["Am", "8h", 0.1649, 0.6649, 0], ["S", "4c", 0, 0, 0], ["S", "16l", 0.1485, 0.6485, 0.3671]], "relaxed_in": "r²SCAN", "starting_structure": "a guess, made by putting other elements into another crystal's structure, with its cell estimated from like compounds, by learned potentials and a fit to DFT's volumes"}, "ground_state": {"method": "r²SCAN", "program": "dft", "energy_above_hull_meV_per_atom": 33, "magnetic_order": "ferromagnetic"}, "notes_on_the_results": {"notes": ["It was stopped before it finished."]}, "run_times": {"this_calculation": ["HSE06 single point with band energies, 128 runs (18 atoms, 16 k-points, spin-polarised): from 3.0 min (bands at 3 k-points) to 48 min (bands at 21 k-points) on 32 vCPUs, summing to 38 h."]}}